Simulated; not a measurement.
{"formula": "Mn3Fe2Ge3O12", "space_group": "Ia-3d", "property": "phonon spectrum", "method": {"name": "harmonic phonons by finite displacements in r²SCAN+U", "program": "The DFT code for the forces and phonopy 4.13 for the interpolation, with our own scripts for the force constants and sums", "known_error": "In our tests of r²SCAN on magnetic insulators, mostly with a U, the highest optical frequency at Γ, without any longitudinal shift, was typically 1% from the measured one and at worst 35% (17 crystals), and the entropy, which lacks the spins' part, up to 22% too low (4)."}, "notes": ["The force constants are from frozen waves at 2 distinct wavevectors, on a superlattice that is at least 12 Å across.", "The LO–TO splitting is from Born charges and ε∞ found by perturbation theory with PBEsol+U, on the crystal as relaxed in PBEsol+U, with a U of 3.5 eV on Fe and 3.9 eV on Mn, so the longitudinal modes and the highest frequency are less sure than the rest.", "The sums over the modes are given whether or not the crystal survives to each temperature, and leave out anharmonicity, thermal expansion and the spins' part.", "The forces are those of its calculated ferrimagnetic order at 0 K.", "An instability between the calculated wavevectors could be missed, as could a weak one to a uniform strain.", "The Debye temperature is that of a Debye spectrum with the same mean frequency, and can lie far from the usual one, which rests on the sound waves.", "The dispersion's lines are in the reciprocal axes of the conventional cell, and run from Γ up to the wave that doubles the primitive cell. A point with * is interpolated, which is least sure for the lowest branches, and can make a real mode imaginary. At ζ = 0 the longitudinal modes have their shift for that direction. Only the lowest and the highest modes are listed, and … stands for the rest.", "The remaining notes are on the crystal's structure and ground state.", "In our tests on oxides, the gap in r²SCAN with a U missed measured ones by 0.5 eV on average, and was about as often too wide as too narrow.", "r²SCAN+U can choose the wrong magnetic order, or give one to a crystal that really has none."], "structure": {"cell": {"a": 12.104}, "sites": [["Mn", "24c", 0.125, 0, 0.25], ["Fe", "16a", 0, 0, 0], ["Ge", "24d", 0.375, 0, 0.25], ["O", "96h", 0.0304, 0.0544, 0.6539]], "relaxed_in": "r²SCAN+U (U = 1.7 eV on Mn and 2.5 eV on Fe)", "starting_structure": "a measured one from the Crystallography Open Database"}, "values": {"has_imaginary_modes": false, "highest_frequency_cm-1": 835, "optical_frequencies_at_gamma_cm-1": [65, 65, 65, 82, 82, 82, 84, 84, 84, 86, 86, 86, 102, 102, 102, 105, 111, 111, 111, 113, 113, 113, 114, 114, 114, 117, 117, 117, 125, 125, 125, 125, 125, 125, 125, 125, 135, 135, 137, 139, 139, 139, 145, 145, 145, 159, 159, 159, 165, 165, 165, 168, 168, 168, 180, 180, 180, 181, 181, 185, 185, 185, 205, 206, 206, 206, 207, 211, 211, 211, 216, 216, 216, 218, 218, 218, 219, 219, 219, 220, 220, 220, 231, 233, 233, 233, 237, 239, 239, 239, 240, 240, 242, 242, 242, 245, 245, 245, 245, 245, 267, 267, 267, 267, 267, 275, 275, 278, 278, 290, 290, 290, 290, 290, 290, 291, 291, 291, 294, 294, 297, 298, 302, 302, 302, 312, 312, 312, 326, 347, 351, 351, 351, 351, 351, 351, 352, 356, 356, 356, 371, 371, 371, 378, 378, 378, 380, 380, 389, 389, 389, 397, 397, 397, 406, 406, 406, 412, 412, 412, 412, 412, 431, 435, 435, 460, 460, 460, 466, 466, 476, 476, 478, 478, 478, 478, 478, 478, 486, 487, 487, 487, 491, 491, 491, 506, 506, 506, 548, 670, 670, 670, 677, 677, 677, 679, 679, 679, 684, 684, 684, 699, 699, 699, 711, 711, 711, 721, 721, 721, 725, 725, 736, 736, 752, 752, 752, 754, 754, 754, 761, 761, 780, 780, 785, 786, 786, 786, 792, 795, 795, 795, 807, 824, 835, 835, 835], "frequencies_at_zone_boundary_cm-1": {"H": [45, 45, 75, 75, 75, 75, 75, 75, 75, 75, 80, 80, 80, 80, 97, 97, 97, 97, 97, 97, 97, 97, 97, 97, 114, 114, 114, 114, 131, 131, 131, 131, 131, 131, 136, 136, 136, 136, 136, 136, 155, 155, 155, 155, 155, 155, 160, 160, 167, 167, 167, 167, 168, 168, 168, 168, 168, 168, 170, 170, 180, 180, 180, 180, 180, 180, 192, 192, 206, 206, 206, 206, 206, 206, 214, 214, 214, 214, 214, 214, 217, 217, 217, 217, 218, 218, 218, 218, 218, 218, 245, 245, 245, 245, 245, 245, 255, 255, 255, 255, 259, 259, 265, 265, 265, 265, 265, 265, 282, 282, 282, 282, 282, 282, 296, 296, 296, 296, 296, 296, 301, 301, 311, 311, 311, 311, 320, 320, 320, 320, 320, 320, 330, 330, 330, 330, 330, 330, 362, 362, 362, 362, 362, 362, 373, 373, 373, 373, 377, 377, 377, 377, 377, 377, 389, 389, 411, 411, 411, 411, 411, 411, 438, 438, 438, 438, 438, 438, 467, 467, 467, 467, 467, 467, 471, 471, 471, 471, 478, 478, 478, 478, 478, 478, 502, 502, 511, 511, 511, 511, 511, 511, 670, 670, 670, 670, 682, 682, 682, 682, 690, 690, 690, 690, 690, 690, 701, 701, 701, 701, 701, 701, 735, 735, 749, 749, 749, 749, 749, 749, 777, 777, 777, 777, 777, 777, 781, 781, 781, 781, 781, 781, 805, 805, 820, 820, 820, 820, 820, 820]}, "dispersion_cm-1": {"(ζ, 0, 0)": {"ζ = 0": [0, 0, 0, 65, 65, 69, 82, 82, 83, 84, 84, 84, 86, 86, 86, 102, 102, 102, 105, 111, 111, 111, 113, 113, 114, 114, 114, 117, 117, 117, 124, 125, 125, 125, 125, 125, "…", 792, 795, 795, 795, 807, 824, 835, 835, 835], "ζ = 1/2*": [42, 42, 70, 71, 71, 74, 77, 77, 83, 83, 83, 84, 86, 86, 88, 89, 89, 99, 99, 99, 100, 101, 110, 110, "…", 808, 813, 824, 829, 829, 831], "ζ = 1": [45, 45, 75, 75, 75, 75, 75, 75, 75, 75, 80, 80, 80, 80, 97, 97, 97, 97, 97, 97, 97, 97, 97, 97, 114, 114, 114, 114, 131, 131, 131, 131, 131, 131, 136, 136, 136, 136, 136, 136, 155, 155, 155, 155, 155, 155, 160, 160, 167, 167, 167, 167, 168, 168, 168, 168, 168, 168, 170, 170, 180, 180, 180, 180, 180, 180, "…", 749, 749, 749, 749, 749, 749, 777, 777, 777, 777, 777, 777, 781, 781, 781, 781, 781, 781, 805, 805, 820, 820, 820, 820, 820, 820]}, "(ζ, ζ, 0)": {"ζ = 0": [0, 0, 0, 65, 65, 69, 82, 82, 83, 84, 84, 84, 86, 86, 86, 102, 102, 102, 105, 111, 111, 111, 113, 113, 114, 114, 114, 117, 117, 117, 124, 125, 125, 125, 125, 125, "…", 792, 795, 795, 795, 807, 824, 835, 835, 835], "ζ = 1/4*": [30, 35, 60, 68, 71, 76, 80, 83, 84, 84, 84, 85, 86, 87, 88, "…", 810, 824, 832, 833, 834], "ζ = 1/2*": [55, 55, 64, 64, 76, 76, 80, 80, 83, 83, 86, 86, 89, 89, 89, 89, 95, 95, 98, 98, 101, 101, 110, 110, 113, 113, 114, 114, 117, 117, "…", 785, 785, 803, 803, 811, 811, 826, 826, 832, 832]}, "(ζ, ζ, ζ)": {"ζ = 0": [0, 0, 0, 65, 65, 69, 82, 82, 83, 84, 84, 84, 86, 86, 86, 102, 102, 102, 105, 111, 111, 111, 113, 113, 114, 114, 114, 117, 117, 117, 124, 125, 125, 125, 125, 125, "…", 792, 795, 795, 795, 807, 824, 835, 835, 835], "ζ = 1/2*": [71, 71, 71, 71, 79, 79, 79, 79, 81, 81, 81, 81, 89, 89, 89, 89, 96, 96, 96, 96, 105, 105, 105, 105, 111, 111, 111, 111, 124, 124, 124, 124, 129, 129, 129, 129, 142, 142, 142, 142, 145, 145, 145, 145, 147, 147, 147, 147, 155, 155, 155, 155, 163, 163, 163, 163, 169, 169, 169, 169, "…", 772, 772, 772, 772, 773, 773, 773, 773, 777, 777, 777, 777, 808, 808, 808, 808, 829, 829, 829, 829], "ζ = 1": [45, 45, 75, 75, 75, 75, 75, 75, 75, 75, 80, 80, 80, 80, 97, 97, 97, 97, 97, 97, 97, 97, 97, 97, 114, 114, 114, 114, 131, 131, 131, 131, 131, 131, 136, 136, 136, 136, 136, 136, 155, 155, 155, 155, 155, 155, 160, 160, 167, 167, 167, 167, 168, 168, 168, 168, 168, 168, 170, 170, 180, 180, 180, 180, 180, 180, "…", 749, 749, 749, 749, 749, 749, 777, 777, 777, 777, 777, 777, 781, 781, 781, 781, 781, 781, 805, 805, 820, 820, 820, 820, 820, 820]}}, "density_of_states": {"bin_width_cm-1": 50, "percent_of_modes": [0, 8, 11, 9, 13, 10, 6, 8, 5, 8, 2, 0, 0, 6, 4, 6, 3]}, "mean_frequency_cm-1": 359, "mean_frequency_by_element_cm-1": {"Mn": 147, "Fe": 257, "Ge": 296, "O": 445}, "debye_temperature_of_the_mean_frequency_K": 690, "widest_gap_cm-1": 122, "branch_groups": [{"branches": 192, "range_cm-1": [0, 548], "kinetic_energy_percent": {"O": 53, "Mn": 19, "Ge": 16, "Fe": 12}}, {"branches": 48, "range_cm-1": [670, 835], "kinetic_energy_percent": {"O": 88, "Ge": 11}}], "zero_point_energy_meV_per_atom": 66.8, "vibrational_free_energy_meV_per_atom": {"50 K": 67, "100 K": 65, "200 K": 56, "298 K": 38, "600 K": -50, "1000 K": -222}, "vibrational_entropy_J_per_K_mol_atoms": {"50 K": 1.3, "100 K": 5.1, "200 K": 13.2, "298 K": 20.1, "600 K": 35.0, "1000 K": 47.1}, "isochoric_heat_capacity_J_per_K_mol_atoms": {"50 K": 3.0, "100 K": 8.3, "200 K": 15.3, "298 K": 19.0, "600 K": 23.0, "1000 K": 24.2}, "isochoric_specific_heat_at_298_K_J_per_g_K": 0.554, "mean_on_site_force_constant_N_per_m": {"Mn": 88, "Fe": 261, "Ge": 566, "O": 232}, "rms_displacement_along_one_axis_at_298_K_Å": {"Mn": 0.103, "Fe": 0.07, "Ge": 0.067, "O": 0.09}, "rms_displacement_along_one_axis_at_0_K_Å": {"Mn": 0.05, "Fe": 0.039, "Ge": 0.035, "O": 0.058}}, "ground_state": {"method": "r²SCAN+U", "program": "dft", "energy_above_hull_meV_per_atom": 16, "magnetic_order": "ferrimagnetic"}, "notes_on_the_results": {"notes": ["The optical frequencies at Γ are without the shift of the longitudinal modes, which takes none above the highest.", "The zone's boundary is listed only where a wave doubles the cell. The softest mode there has 69% of its kinetic energy on O and 24% on Ge. O moves furthest."]}, "run_times": {"this_property": ["r²SCAN+U single point, 19 runs (spin-polarised): from 47 s (80 atoms, 32 k-points) to 7.5 min (160 atoms, 16 k-points) on 16 vCPUs, summing to 70 min.", "PBEsol+U single point, 2 runs (80 atoms, spin-polarised): 19 s (3×3×3 k-mesh) and 30 s (4×4×4 k-mesh) on 16 vCPUs (AMD EPYC).", "PBEsol+U relaxation (80 atoms, 3×3×3 k-mesh, spin-polarised, 5 steps): 32 s on 16 vCPUs (AMD EPYC).", "PBEsol+U single point with band energies, 2 runs (80 atoms, 4×4×4 k-mesh, spin-polarised): 34 s (bands at 2 k-points) and 35 s (bands at 8 k-points) on 16 vCPUs (AMD EPYC).", "PBEsol+U DFPT permittivity and Born charges with their ground state (80 atoms, 3×3×3 k-mesh, further k-points of its own for the field's response, spin-polarised): 3.3 min on 16 vCPUs (AMD EPYC).", "phonopy, phonon spectrum and thermal properties from given force constants (80 atoms): 16 s on 4 vCPUs (AMD EPYC).", "phonopy, phonon density of states from given force constants (80 atoms): 6 s on 4 vCPUs (AMD EPYC).", "phonopy, phonon dispersion from given force constants (80 atoms): 4 s on 4 vCPUs (AMD EPYC).", "Together these used 20 vCPU-hours."]}}